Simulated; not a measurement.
{"formula": "Sc3AsP2", "space_group": "Pnma", "property": "relaxed structure and formation energy", "method": {"name": "r²SCAN", "program": "dft", "known_error": "On compounds other than oxides and halides in our tests, it missed measured formation enthalpies by 0.06 eV per atom and volumes by 1.6% on average. Its competing phases and elements may have used any of our builds. Put on one zero, their energies agreed within 0.13 meV per atom in nine of ten, but about one magnetic run in fifty ended in another state."}, "notes": ["A learned potential took the relaxation's first steps, and DFT finished it. No distortion of lower symmetry was looked for, except any that an order of spins or orbitals brings, so the crystal may be unstable against one.", "The hull is built from a list of measured and predicted phases of these elements, in the same method. Most of those were relaxed by a learned potential and then loosely by DFT, which in a few left the potential's cell as it was.", "In our tests the cohesive energies of 22 transition metals missed by 0.4 eV per atom on average, and a compound carries its elements' errors in proportion.", "The states at the Fermi level are averaged over about 0.1 eV.", "A label such as Sc1 counts that element's sites, in the structure's order.", "The formation energy is relative to hcp Sc (ferromagnetic in r²SCAN, unlike the real metal; the moments lower that metal by about 40 meV per Sc atom), black As (not its usual form) and black P (measured enthalpies usually start from red P or else from white P, which lies higher)."], "caution": "Some of these results are doubtful; see the notes after them.", "structure": {"cell": {"a": 7.597, "b": 5.372, "c": 11.39}, "sites": [["Sc", "4c", 0.1199, 0.25, 0.0858], ["Sc", "4c", 0.1251, 0.25, 0.7496], ["Sc", "4c", 0.1303, 0.25, 0.4145], ["As", "4c", 0.3744, 0.25, 0.9182], ["P", "4c", 0.375, 0.25, 0.2484], ["P", "4c", 0.3758, 0.25, 0.5837]], "relaxed_in": "r²SCAN", "before_relaxation": {"source": "a calculated one from the Alexandria database", "space_group": "Pnma", "cell": {"a": 7.58, "b": 5.372, "c": 11.398}, "sites": [["Sc", "4c", 0.1191, 0.25, 0.0862], ["Sc", "4c", 0.125, 0.25, 0.7495], ["Sc", "4c", 0.1313, 0.25, 0.4142], ["As", "4c", 0.3745, 0.25, 0.9186], ["P", "4c", 0.3752, 0.25, 0.2481], ["P", "4c", 0.3757, 0.25, 0.5837]]}}, "values": {"formation_energy_eV_per_atom": -1.653, "energy_above_hull_meV_per_atom": 7, "cohesive_energy_eV_per_atom": 5.27, "band_gap_eV": 0.0, "states_at_fermi_level_per_eV_per_atom": 0.11, "unenhanced_sommerfeld_coefficient_mJ_per_K2_per_mol_of_atoms": 0.27, "density_g_per_cm3": 3.88, "volume_Å3_per_atom": 19.37, "magnetic_order": "none", "dimensions_of_bonding": 3, "is_polar": false, "nearest_neighbours_Å": {"Sc–P": 2.65, "Sc–As": 2.69}, "neighbours": {"Sc1": "5 P (1 at 2.65, 2 at 2.68 and 2 at 2.69 Å) and 1 As at 2.72 Å [ScP₅As octahedron]", "Sc2": "4 P (2 at 2.68 and 2 at 2.69 Å) and 2 As at 2.70 Å [ScP₄As₂ octahedron]", "Sc3": "3 P (1 at 2.65 and 2 at 2.68 Å) and 3 As (2 at 2.69 and 1 at 2.72 Å) [ScP₃As₃ octahedron]", "As": "6 Sc (2 at 2.69, 2 at 2.70 and 2 at 2.72 Å)", "P1": "6 Sc (2 at 2.65, 2 at 2.68 and 2 at 2.69 Å)", "P2": "6 Sc (4 at 2.68 and 2 at 2.69 Å)"}, "shortest_distances_of_other_pairs_Å": {"Sc–Sc": 3.72}, "lowest_mixture_of_other_formulas": [{"formula": "ScP", "space_group": "Fm-3m", "share_of_atoms": 0.667, "formation_energy_eV_per_atom": -1.693, "structure_is_from": "the Materials Project"}, {"formula": "ScAs", "space_group": "Fm-3m", "share_of_atoms": 0.333, "formation_energy_eV_per_atom": -1.593, "structure_is_from": "the Materials Project"}], "energy_above_that_mixture_meV_per_atom": 7}, "notes_on_the_results": {"notes": ["Through its 1 As and 5 P, Sc1 shares edges with 12 Sc, and corners with 6 Sc (Sc–P/As–Sc 178 to 180°). Through its 2 As and 4 P, Sc2 shares edges with 12 Sc, and corners with 6 Sc (Sc–P/As–Sc 179 to 180°). Through its 3 As and 3 P, Sc3 shares edges with 12 Sc, and corners with 6 Sc (Sc–P/As–Sc 178 to 179°).", "Another structure of this formula, one from OQMD in space group P-3m1, lies 4 meV per atom below the crystal, which counts as a tie, and has nearly the same volume.", "No lower state came from starting with parallel spins."]}, "run_times": {"relaxation_and_ground_state": ["The learned potential PET-MAD, first guess at the structure, which DFT may not use (24 atoms): 8 s on 4 vCPUs (AMD EPYC).", "r²SCAN single point (24 atoms, 24 k-points, spin-polarised): 31 s on 4 vCPUs (Intel Xeon).", "r²SCAN single point, 4 runs (24 atoms): from 11 s (105 k-points, light settings) to 15 s (210 k-points) on 16 vCPUs, summing to 53 s.", "r²SCAN relaxation (24 atoms, 96 k-points, 4 steps): 25 s on 16 vCPUs (Intel Xeon).", "r²SCAN single point with band energies (24 atoms, 108 k-points, bands at 108 k-points): 28 s on 16 vCPUs (Intel Xeon).", "Together these used 31 vCPU-minutes."]}}